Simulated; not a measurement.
{"formula": "Tl3Co2PaO6", "space_group": "C2/m", "property": "effective masses", "method": {"name": "r²SCAN+U without spin–orbit coupling or phonons, as the bare bands' conductivity masses, averaged over each edge's carriers at 300 K", "program": "The DFT code and BoltzTraP2 26.3.1", "known_error": "We have no test on magnets or on f bands, whose masses depend strongly on the functional and the U."}, "notes": ["A carrier's mass is the harmonic mean over directions.", "The distance to the next band is the least at one k-point, among the states within 0.1 eV of the edge.", "The moments are held in their order, which a real crystal may have lost at 300 K. Another order, even of nearly the same energy, can halve or double a heavy mass.", "These masses can depend strongly on the U, and with the same U two codes differed by a quarter in one of our tests. Real carriers in such a crystal may hop as small polarons, which are left out.", "In reality an actinide's 5f bands are much changed by spin–orbit coupling and by correlation, which are left out, so the figures for any edge that is made of them are only a rough guide.", "The remaining notes are on the crystal's structure and ground state.", "Few compounds of Pa have been made, so a missing competing phase is likelier than usual.", "In our tests on oxides, the gap in r²SCAN with a U missed measured ones by 0.5 eV on average, and was about as often too wide as too narrow.", "With spin–orbit coupling a gap in r²SCAN+U is usually too narrow, so it needn't be nearer the real one than the gap without.", "r²SCAN+U can choose the wrong magnetic order, or give one to a crystal that really has none."], "values": {"electron_mass_mₑ": 0.49, "electron_masses_by_direction_mₑ": {"along a": 0.32, "along b": 0.36, "normal to the ab plane": 3.8}, "electron_density_of_states_mass_mₑ": 1.3, "effective_density_of_conduction_states_at_300_K_per_cm3": 3.9e+19, "distance_to_the_next_conduction_band_of_its_spin_eV": 0.17, "hole_mass_mₑ": 1.3, "hole_masses_by_direction_mₑ": {"at 2° from the normal to the ab plane": 1.2, "along b": 1.2, "at 2° from a": 1.5}, "hole_density_of_states_mass_mₑ": 1.8, "effective_density_of_valence_states_at_300_K_per_cm3": 6.2e+19, "distance_to_the_next_valence_band_of_its_spin_eV": 0.0}, "structure": {"cell": {"a": 5.66, "b": 9.811, "c": 6.754, "beta": 106.08}, "sites": [["Tl", "2a", 0, 0, 0], ["Tl", "4g", 0, 0.329, 0], ["Co", "4h", 0, 0.1665, 0.5], ["Pa", "2d", 0, 0.5, 0.5], ["O", "4i", 0.2211, 0, 0.6686], ["O", "8j", 0.2239, 0.3322, 0.6702]], "relaxed_in": "r²SCAN+U (U = 2.3 eV on Co)", "starting_structure": "a calculated one from the Alexandria database"}, "ground_state": {"method": "r²SCAN+U", "program": "dft", "energy_above_hull_meV_per_atom": 124, "magnetic_order": "antiferromagnetic"}, "notes_on_the_results": {"notes": ["The magnetic cell is twice as large as the crystal's primitive cell. That folds the bands, so the next band can be the same one, brought from another wavevector."]}, "run_times": {"this_property": ["r²SCAN+U single point with band energies, 6 runs (24 atoms, 120 k-points, spin-polarised): from 65 s (bands at 82 k-points) to 5.2 min (bands at 261 k-points) on 16 vCPUs, summing to 15 min.", "BoltzTraP2, band interpolation and Boltzmann transport (24 atoms, 12 bands, 657 irreducible k-points): 39 s on 4 vCPUs (Intel Xeon).", "Together these used 4.1 vCPU-hours."]}}